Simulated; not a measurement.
{"formula": "Tl2CuCoO4", "space_group": "Fddd", "property": "magnetic ordering temperature, exchange couplings and magnons", "method": {"name": "r²SCAN+U+rVV10 (U = 3 eV on Cu and 2.3 eV on Co) fit to collinear orders' energies, with a classical Monte Carlo", "program": "The DFT code and UppASD 6.0.2", "known_error": "On oxides and fluorides with a U it was mostly too low, and came within a quarter of the measured ordering temperature for 7 of 9 in our first test but only 1 of 11 in a second, where it gave 0.1 to 2 times the measured one, and it was far too high for a ferromagnetic iodide."}, "notes": ["These values belong to the calculated collinear order, which may well not be the real one, and another order would have others.", "The couplings are from the energies of collinear orders, with the relaxed crystal held. 11 runs were made, in cells of up to 32 atoms. The k-meshes have 40 to 81 points.", "The model leaves out anisotropy, which can hold a collinear order against a small gain.", "The Curie–Weiss temperature is much rougher than an ordering temperature, and can have the wrong sign where couplings compete.", "A coupling's neighbours are the number of such pairs that an atom of its first site has, on average.", "With the same couplings, quantum spins S would have mean-field and Curie–Weiss temperatures (S + 1)/S times as large as these classical ones.", "With a U the couplings and magnons may still be too strong. Classical spins order too low, which can hide that in the temperature.", "The values leave out spin–orbit coupling.", "The remaining notes are on the crystal's structure and ground state.", "In our tests on oxides, the gap in r²SCAN with a U missed measured ones by 0.5 eV on average, and was about as often too wide as too narrow.", "r²SCAN+U+rVV10 can choose the wrong magnetic order, or give one to a crystal that really has none."], "caution": "Some of these results are doubtful; see the notes after them.", "structure": {"origin_choice": 2, "cell": {"a": 5.359, "b": 11.676, "c": 19.644}, "sites": [["Tl", "16g", 0.125, 0.125, 0.2935], ["Cu", "8a", 0.125, 0.125, 0.125], ["Co", "8b", 0.125, 0.125, 0.625], ["O", "32h", 0.1243, 0.2697, 0.8704]], "relaxed_in": "r²SCAN+U+rVV10 (U = 3 eV on Cu and 2.3 eV on Co)", "starting_structure": "a calculated one from the Alexandria database"}, "values": {"neel_temperature_K": null, "mean_field_temperature_K": null, "curie_weiss_temperature_K": -4.3, "model_keeps_the_order": false, "magnon_bandwidth_meV": null, "mean_spins_with_what_they_induce_μB": {"Co": 2.0}, "chief_couplings": [{"pair": "Co–Co", "distance_Å": 5.36, "neighbours": 2, "spins": "opposed", "J_meV": -0.46}, {"pair": "Co–Co", "distance_Å": 5.87, "neighbours": 4, "spins": "25% opposed", "J_meV": 0.07}, {"pair": "Co–Co", "distance_Å": 6.42, "neighbours": 4, "spins": "half opposed", "J_meV": -0.05}, {"pair": "Co–Co", "distance_Å": 6.99, "neighbours": 4, "spins": "75% opposed", "J_meV": -0.07}]}, "ground_state": {"method": "r²SCAN+U+rVV10", "program": "dft", "energy_above_hull_meV_per_atom": 242, "magnetic_order": "antiferromagnetic"}, "notes_on_the_results": {"notes": ["They are fitted to E = −Σ J e·e over pairs of unit vectors, so a positive J favours parallel spins. There are 4 couplings, out to 7.0 Å, which take in those of longer bonds. The fit misses the energies by 0.00 meV per spin, where those energies span 1.2 meV per spin.", "All of one atom's couplings add up to: Co +1.22 meV. In such a sum each counts as positive where it favours this order. In the model, parallel spins lie 1.2 meV per spin above this order, with the structure held.", "Cooled in UppASD, the model ends in a spiral or canted state, 0.07 meV per spin below this order. That gain is 10.2% of the cooled state's energy. In that state the Co–Co pairs at 5.87 Å that are opposed in this order have a mean cosine of +0.62, and the Co–Co pairs at 6.99 Å that are parallel in this order have a mean cosine of −0.73.", "In a classical Monte Carlo (UppASD) the cooled state orders at 2.8 K, against 5.2 K in mean field. Since that state isn't the collinear order that was calculated, neither of its temperatures is given as a value."]}, "run_times": {"this_property": ["r²SCAN+U+rVV10 single point, 11 runs (spin-polarised): from 14 s (16 atoms, 81 k-points) to 2.0 min (32 atoms, 45 k-points) on 16 vCPUs, summing to 9.0 min.", "UppASD, classical Heisenberg Monte Carlo temperature scan with the model's ground state (4 spins and 28 couplings per cell, supercells of some thousands of spins): 39 s on 16 vCPUs (AMD EPYC).", "Together these used 2.6 vCPU-hours."]}}